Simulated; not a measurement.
{"formula": "Ge", "space_group": "P6_3/mmc", "property": "quasiparticle band gap", "method": {"name": "G₀W₀ from HSE06, without phonons or spin–orbit coupling", "program": "dft", "known_error": "In our tests on six crystals whose gaps in r²SCAN are too narrow to start from, G₀W₀ from HSE06 without spin–orbit coupling was 0.1 to 0.5 eV wider than the measured gap."}, "notes": ["The DFT code gives the quasiparticle levels, and our own scripts extrapolate them in plane waves and k-points and interpolate them onto a denser mesh of k-points."], "caution": "The crystal's structure or ground state is in some doubt; see the notes after the results.", "values": {"band_gap_eV": 0.59, "gap_type": "direct", "valence_top_at": "Γ", "conduction_bottom_at": "Γ", "least_direct_gap_eV": 0.59, "numerical_error_eV": 0.06, "quasiparticle_weight_at_valence_top": 0.78, "quasiparticle_weight_at_conduction_bottom": 0.78, "gap_between_the_same_states_in_HSE06_eV": 0.4, "gap_between_the_same_states_with_bare_exchange_eV": 4.7}, "structure": {"cell": {"a": 3.996, "c": 6.603}, "sites": [["Ge", "4f", "1/3", "2/3", 0.063]], "relaxed_in": "r²SCAN", "starting_structure": "a calculated one from the Materials Project"}, "ground_state": {"method": "r²SCAN", "program": "dft", "energy_above_hull_meV_per_atom": 16, "band_gap_eV": 0.1, "magnetic_order": "none"}, "notes_on_the_results": {"notes": ["On 144 k-points, with the screening and the empty bands cut off at 100 eV, G₀W₀'s gap is an unconverged 0.54 eV. Extrapolating the mesh, from 75 and 144 points, changes that by +0.02 eV. Extrapolating the basis, by runs with harder PAW files and cutoffs of up to 400 eV on a coarser mesh, and by a remainder that is fitted to higher cutoffs in small cells, changes it by +0.02 eV. The numerical error is about ±0.06 eV, mostly from the basis.", "Spin–orbit coupling leaves r²SCAN with little or no gap, so its effect isn't estimated.", "The remaining notes are on the crystal's structure and ground state.", "Another structure of this formula, a measured one (COD 9011999) in space group Fd-3m, lies 15 meV per atom below the crystal."]}, "run_times": {"this_property": ["G₀W₀@HSE06 quasiparticle energies with their ground state, 3 runs (4 atoms, 235 bands, 100 eV screening cutoff): from 11 s (2×2×2 k-mesh) to 73 s (144 k-points) on 4 vCPUs (AMD EPYC), summing to 1.9 min.", "G₀W₀@HSE06 quasiparticle energies with their ground state, 3 runs (4 atoms, 2×2×2 k-mesh): from 11 s (467 bands, 165 eV screening cutoff) to 35 s (1,687 bands, 400 eV screening cutoff) on 16 vCPUs (AMD EPYC), summing to 67 s.", "r²SCAN single point with band energies (4 atoms, 600 k-points, bands at 26 k-points): 6 s on 4 vCPUs (AMD EPYC).", "r²SCAN+SOC single point with band energies (4 atoms, 405 k-points, with a search for the band edges over many further k-points): 6 s on 16 vCPUs (AMD EPYC).", "Together these used 27 vCPU-minutes."]}}